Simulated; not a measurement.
{"formula": "Mg2Rh3", "space_group": "C2/m", "property": "electric field gradients and quadrupole couplings", "method": {"name": "r²SCAN", "program": "dft", "known_error": "In our tests on 74 crystals, 83 quadrupole couplings of various elements lay typically 10% from the measured ones, and within 25% four times in five, though small ones can be far off."}, "notes": ["The gradients are for atoms at rest. Vzz is the tensor's principal value of largest size. A coupling is the size of eQVzz/h, for the isotope's tabulated quadrupole moment Q (Stone, IAEA, INDC(NDS)-0833, 2021). A site's number counts its element's sites in the structure's order."], "caution": "Some of these results are doubtful; see the notes after them.", "structure": {"cell": {"a": 18.556, "b": 5.105, "c": 8.472, "beta": 97.02}, "sites": [["Mg", "4i", 0.0215, 0, 0.6826], ["Mg", "4i", 0.2792, 0, 0.5841], ["Mg", "4i", 0.29, 0, 0.9434], ["Mg", "4i", 0.4218, 0, 0.5009], ["Mg", "4i", 0.4444, 0, 0.1139], ["Rh", "2a", 0, 0, 0], ["Rh", "4i", 0.1302, 0, 0.4714], ["Rh", "4i", 0.1361, 0, 0.9694], ["Rh", "4i", 0.2157, 0, 0.2431], ["Rh", "8j", 0.0907, 0.2642, 0.2044], ["Rh", "8j", 0.1684, 0.2509, 0.7311]], "relaxed_in": "r²SCAN", "starting_structure": "a guess, made by putting other elements into another crystal's structure, and relaxing or resizing it with learned potentials"}, "values": {"sites": {"Mg1": {"Vzz_1e21_V_per_m2": -1.87, "asymmetry": 0.65, "Vzz_axis": "at 29° to its shortest bond (to Rh)", "isotope": "25Mg", "quadrupole_coupling_size_MHz": 8.98, "highest_NQR_line_MHz": 2.52}, "Mg2": {"Vzz_1e21_V_per_m2": -0.48, "asymmetry": 0.07, "Vzz_axis": "along a", "isotope": "25Mg", "quadrupole_coupling_size_MHz": 2.29, "highest_NQR_line_MHz": 0.687}, "Mg3": {"Vzz_1e21_V_per_m2": -0.19, "asymmetry": 0.88, "Vzz_axis": "towards a neighbouring Rh", "isotope": "25Mg", "quadrupole_coupling_size_MHz": 0.915, "highest_NQR_line_MHz": 0.247}, "Mg4": {"Vzz_1e21_V_per_m2": 1.89, "asymmetry": 0.06, "Vzz_axis": "towards a neighbouring Mg", "isotope": "25Mg", "quadrupole_coupling_size_MHz": 9.11, "highest_NQR_line_MHz": 2.73}, "Mg5": {"Vzz_1e21_V_per_m2": 0.66, "asymmetry": 0.57, "Vzz_axis": "at 75° to its shortest bond (to Rh)", "isotope": "25Mg", "quadrupole_coupling_size_MHz": 3.18, "highest_NQR_line_MHz": 0.903}, "Rh1": {"Vzz_1e21_V_per_m2": 1.35, "asymmetry": 0.79}, "Rh2": {"Vzz_1e21_V_per_m2": 1.19, "asymmetry": 0.63}, "Rh3": {"Vzz_1e21_V_per_m2": 1.89, "asymmetry": 0.01}, "Rh4": {"Vzz_1e21_V_per_m2": -2.17, "asymmetry": 0.47}, "Rh5": {"Vzz_1e21_V_per_m2": 6.16, "asymmetry": 0.35}, "Rh6": {"Vzz_1e21_V_per_m2": -7.02, "asymmetry": 0.19}}}, "ground_state": {"method": "r²SCAN", "program": "dft", "energy_above_hull_meV_per_atom": 34, "magnetic_order": "none"}, "notes_on_the_results": {"notes": ["At Rh1, Rh2, Rh3, Rh4, Rh5 and Rh6, a coarser mesh of k-points may change the gradient by up to a quarter, or by 0.04 × 10²¹ V/m² where it is small.", "Where the asymmetry is near 1, Vzz's sign and axis say little."]}, "run_times": {"this_property": ["r²SCAN single point with electric field gradients, 2 runs (25 atoms): 25 s (162 k-points) and 61 s (270 k-points) on 16 vCPUs (Intel Xeon)."]}}